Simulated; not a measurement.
{"formula": "PtGeSi", "space_group": "P2_1/c", "property": "orbital make-up of the electronic states", "method": {"name": "r²SCAN, with Löwdin's projections of the states", "program": "our DFT code", "known_error": "In our tests on 61 crystals, our DFT code and VASP agreed within 0.05 eV on a centre and 1 point on a share nine times in ten, but another choice of orbitals often changes a share by 10 to 60% of itself, and typically moves a centre by 0.1 eV, or by 0.3 for an early metal's d and 0.7 for a metal's p."}, "notes": ["Our DFT code projects the states on free atoms' orbitals, made orthogonal by Löwdin's method, and our own script averages over energy, so counts and shares are approximate.", "A shell's centre is the mean energy of the middle 80% of its filled states, over all its element's atoms, and its marks are the means around their 10% and 90% points. Its count includes its share of the bonds, so a formally empty shell has one too.", "Energies are from the Fermi level, and states are counted down to −12 eV, or −17 for Ge 4s, Ge 4p and Si 3p. A shell may have gaps between its marks, so its centre is a mean and needn't be a level. Weight in a distant band can pull a mark far out, and the centre too.", "Densities of states are of both spins, and are converged to about 5%, except beside narrow peaks and in dips. Those at the Fermi level are averaged over about 0.1 eV, so beside a steep edge they take in its tail.", "The rest of the states lies in shells that aren't named, such as most elements' outer s, or in no orbital, as between the atoms. Most metals' empty p shells aren't projected on, so their neighbours' counts and shares take in part of that weight.", "These states are calculated without spin–orbit coupling, which would split Pt 5d."], "structure": {"cell": {"a": 6.161, "b": 6.051, "c": 6.183, "beta": 113.25}, "sites": [["Pt", "4e", 0.2196, 0.0078, 0.2034], ["Ge", "4e", 0.3523, 0.6176, 0.1342], ["Si", "4e", 0.1565, 0.1293, 0.8152]], "relaxed_in": "r²SCAN", "starting_structure": "a calculated one from the Alexandria database"}, "values": {"filled_shells": {"Pt 5d": {"electrons_per_atom": 8.9, "centre_eV": -4.26, "lower_mark_eV": -6.6, "upper_mark_eV": -2.3}, "Ge 4s": {"electrons_per_atom": 1.5, "centre_eV": -8.18, "lower_mark_eV": -10.9, "upper_mark_eV": -2.7}, "Ge 4p": {"electrons_per_atom": 2.6, "centre_eV": -3.21, "lower_mark_eV": -7.9, "upper_mark_eV": -0.5}, "Si 3p": {"electrons_per_atom": 2.5, "centre_eV": -3.76, "lower_mark_eV": -8.2, "upper_mark_eV": -0.5}}, "states_at_the_fermi_level_per_eV_per_atom": 0.38, "mean_states_per_eV_per_atom_in_ranges_from_the_fermi_level": {"−1.5 to 0 eV": 0.46, "−0.3 to 0 eV": 0.41, "0 to 0.3 eV": 0.34, "0 to 1.5 eV": 0.24}, "shares_at_the_fermi_level_percent": {"Ge 4p": 41, "Si 3p": 35, "Pt 5d": 10, "Ge 4s": 3, "the rest": 11}, "states_at_the_fermi_level_per_eV_per_atom_of_its_element": {"Pt 5d": 0.11, "Ge 4s": 0.034, "Ge 4p": 0.47, "Si 3p": 0.41}}, "ground_state": {"method": "r²SCAN", "program": "our DFT code", "energy_above_hull_meV_per_atom": 92, "magnetic_order": "none"}, "notes_on_the_results": {"notes": ["Within 1.5 eV of the Fermi level the density of states, per eV and atom and averaged over about 0.1 eV, is highest (0.50) at −0.55 eV. Within 1.5 eV of the Fermi level it is lowest (0.050) at +1.20 eV."]}, "run_times": {"this_property": ["Our DFT code, r²SCAN single point with density of states (12 atoms, 252 k-points, 1,584-point k-mesh for the density of states): 30 s on 16 vCPUs (AMD EPYC)."]}}